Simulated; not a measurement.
{"material": "amorphous SiO₂/largely crystalline HfO₂ with an oxide layer of 75% Mo and 25% Gd", "family": "dipole layers between amorphous silica and largely crystalline hafnia", "design": {"dopant": "Mo", "codopant": "Gd", "share": 25}, "added_cations_1e14_per_cm2": {"Gd": 1.81, "Mo": 5.44}, "method": "Learned potentials made this structure. NEP89 quenched the two films, and PET-MAD relaxed them, and then, with every mass set to 25 u, melted the middle of the stack at 5000 K, held it at 3200 K for 4.5 ps, cooled it to 1400 K in 9 ps and then to 100 K, and relaxed it. r²SCAN in VASP at 420 eV (PAW, Γ point, dipole correction) then relaxed it for up to 12 steps, towards 0.12 eV/Å. Atoms tagged 0 stayed where the potentials put them, and those tagged 2 moved as one body. A threshold shift is the vacuum step of a blank, which is the same stack with a layer of HfO₂, less this stack's. The learned potential is poor for open 4f shells, so it melted Y in place of Gd, and only the DFT relaxation tells the two apart. There Gd is trivalent, with its 4f electrons held in the core, so their levels are left out of the gap. Our DFT code has no PAW file of Eu, Gd or Yb with 4f in the core, so VASP calculated these cells. The undoped ones are our DFT code's.", "check_against_measurements": "This method missed its check: for six elements, differences between mean shifts were 0.32 V off, where 0.25 was allowed and predicting no change gives 0.44. That supports a large change's direction, and not its size. The other quantities are unchecked. Measured with Gd alone, in other stacks: about −0.35 V from a cap of unknown dose, though +0.11 V without the gate's silicon overlayer (Caraveo-Frescas et al., Applied Physics Letters, 2012). No measured shift was compared for Mo.", "limits": "There is no silicon channel, gate metal or fixed charge, and the layer was put at the interface by hand. The potentials have no explicit long-range electrostatics. PET-MAD's energies favour large dipoles more than r²SCAN's do, so it probably exaggerates differences between layers. The slab's free faces can set its gap. The melt's height is fixed by an assumed volume for each oxide, which the added thickness mostly repeats.", "note": "This is one small glass. Its step scatters from glass to glass by 0.6 to 1.2 V, depending on the layer, so only the mean of many is a prediction. A state's shares are of its weight inside VASP's PAW spheres, and another division would give other shares.", "zero_of_the_shifts": "The blank only adds HfO₂ to HfO₂, which should shift nothing, yet its vacuum step lies 0.26 ± 0.05 V from that of the stack with no layer, for an unknown cause. So the zero of these shifts is unsure by about that much, and those from the blank were mostly more negative than the measured ones.", "threshold_shift_of_all_cells_V": {"mean": -0.372, "standard_error": 0.076, "cells": 127, "mean_from_the_stack_with_no_layer": -0.111}, "r2SCAN": {"vacuum_step_hafnia_less_silica_eV": -2.025, "slab_gap_eV": 2.047, "highest_filled_state_shares": {"O": 0.95, "Si": 0.0, "Hf": 0.05, "Mo": 0.0, "Gd": 0.0}, "lowest_empty_state_shares": {"O": 0.23, "Si": 0.0, "Hf": 0.03, "Mo": 0.73, "Gd": 0.01}, "threshold_shift_V": 0.344, "largest_force_left_eV_per_angstrom": 0.166, "dopants": {"Gd": {"effective_coordination_number": 5.35, "oxygen_bond_angstrom": 2.302, "share_of_its_oxygens_on_Si": 0.55, "share_of_its_oxygens_on_Hf": 0.27}, "Mo": {"effective_coordination_number": 4.4, "oxygen_bond_angstrom": 1.821, "share_of_its_oxygens_on_Si": 0.12, "share_of_its_oxygens_on_Hf": 0.58}}, "Si_O_Si_bridges": 44, "oxygens_on_one_Si": 8, "O_O_bonds": 0}, "structure_from_the_learned_potentials": {"cell_angstrom": [10.5, 10.5, 31.0], "elements": "O O Si O O Si O Si Si O O O Si O O O O O O O O O O Si O O O O O Si Si O Si Si O O O O Si O O O O Si Si O Si Si Si O O Si Si O Si O O O Si O O O Si O Si O O Si O O O Si O O Hf O O O Hf O Hf O O O O O O Hf O O Hf O O O O O Hf O Hf O Hf O Hf O Hf Hf O Hf Hf Hf O Hf O O Hf O O Hf O Hf O Hf O O O O O O O O Hf Hf O Hf O O O O Hf O Hf O O O Mo Gd O Mo Gd Mo O Mo O O O O O O O O O Mo O O O O O O O O O Mo O", "tags": "10111001000001111011110001100110010111100010001010000010110100100001101012122121121112211211112112221122221222212121212211221221111211122221121211111111111111111111111111111", "positions_angstrom": [[6.756, 7.429, 11.633], [4.267, 9.809, 9.069], [1.576, 1.453, 11.67], [10.154, 3.064, 13.804], [0.162, 2.154, 11.289], [1.011, 0.326, 7.022], [6.202, 9.382, 7.148], [7.49, 0.064, 12.373], [4.406, 6.244, 7.49], [1.91, 1.123, 5.92], [3.037, 5.492, 7.881], [6.726, 3.792, 5.461], [10.164, 8.204, 6.909], [1.158, 6.518, 10.204], [7.057, 1.373, 11.47], [1.034, 10.49, 12.261], [8.554, 3.585, 11.681], [7.624, 4.59, 7.879], [2.692, 9.154, 10.881], [8.384, 0.486, 13.628], [2.383, 2.409, 12.676], [2.513, 1.137, 10.367], [8.337, 10.475, 8.139], [10.288, 6.881, 9.45], [7.386, 8.302, 9.187], [1.96, 4.084, 9.686], [8.299, 9.539, 11.369], [5.408, 3.419, 7.742], [9.9, 5.67, 8.444], [2.163, 9.326, 12.424], [6.012, 8.071, 12.932], [10.489, 1.35, 7.727], [3.357, 1.663, 6.447], [1.705, 5.161, 10.888], [8.288, 2.269, 6.807], [0.595, 4.615, 11.996], [2.961, 5.59, 11.835], [0.094, 0.353, 17.376], [7.903, 8.115, 10.707], [9.252, 4.658, 5.957], [2.946, 2.609, 7.728], [0.332, 9.541, 6.296], [4.521, 7.444, 13.037], [2.288, 4.052, 8.056], [7.985, 3.82, 6.489], [8.599, 2.178, 9.443], [7.666, 2.652, 10.688], [4.647, 9.438, 7.528], [2.799, 10.22, 9.633], [0.233, 6.815, 6.274], [1.908, 10.267, 8.246], [6.268, 4.406, 8.732], [8.918, 1.454, 8.045], [4.84, 5.424, 6.124], [2.5, 0.177, 15.066], [10.433, 8.205, 8.523], [1.913, 7.801, 12.915], [6.499, 3.667, 10.139], [7.622, 9.087, 7.802], [9.179, 7.122, 10.601], [4.16, 0.255, 6.675], [5.475, 5.844, 8.699], [10.05, 3.343, 12.207], [4.175, 7.852, 7.281], [10.364, 5.351, 6.912], [8.543, 8.26, 6.749], [1.026, 4.237, 7.055], [3.086, 6.658, 13.091], [6.773, 8.412, 16.978], [4.233, 2.712, 5.531], [6.137, 9.694, 12.801], [5.255, 3.833, 6.146], [3.991, 9.427, 20.593], [6.616, 0.719, 25.479], [6.792, 2.265, 21.334], [6.619, 4.219, 25.489], [1.364, 0.717, 25.48], [10.482, 2.653, 19.97], [2.66, 9.46, 25.11], [1.242, 5.406, 16.61], [6.669, 6.131, 21.399], [9.386, 2.467, 23.72], [5.399, 0.761, 21.824], [0.273, 5.644, 19.714], [3.331, 7.464, 17.848], [9.057, 7.719, 25.532], [6.664, 5.966, 23.527], [3.272, 5.836, 16.69], [5.719, 4.237, 21.816], [6.661, 9.469, 23.522], [1.32, 6.049, 21.395], [0.151, 0.512, 21.896], [0.292, 7.893, 21.877], [6.174, 8.369, 19.56], [6.665, 2.476, 23.525], [2.633, 4.422, 21.363], [4.135, 4.132, 20.04], [1.412, 5.963, 23.527], [2.663, 2.463, 25.113], [6.616, 7.72, 25.48], [10.287, 6.102, 17.658], [0.167, 4.293, 21.865], [7.912, 9.466, 25.106], [4.132, 9.462, 23.72], [10.498, 0.717, 24.006], [7.913, 2.465, 25.11], [8.53, 2.967, 16.22], [7.913, 5.966, 25.112], [2.661, 5.961, 25.115], [10.498, 7.716, 24.006], [3.806, 7.713, 25.537], [4.041, 0.874, 19.882], [3.811, 4.212, 25.539], [9.338, 4.308, 18.259], [5.247, 7.714, 24.009], [8.214, 5.604, 20.232], [4.135, 5.964, 23.727], [9.397, 9.544, 20.982], [1.364, 7.713, 25.482], [0.001, 4.216, 24.01], [0.787, 9.529, 19.858], [1.987, 9.382, 21.46], [9.057, 0.714, 25.531], [9.384, 9.467, 23.714], [7.984, 8.177, 21.508], [3.805, 0.708, 25.533], [1.415, 2.473, 23.526], [5.187, 5.917, 20.011], [3.636, 4.718, 18.238], [2.683, 7.385, 20.866], [4.296, 7.661, 19.545], [5.252, 4.216, 24.014], [2.676, 0.797, 21.512], [1.493, 2.462, 21.307], [6.898, 4.965, 17.546], [4.137, 2.466, 23.726], [1.411, 9.464, 23.523], [9.06, 4.214, 25.533], [5.246, 0.714, 24.007], [5.41, 7.658, 21.964], [6.324, 9.399, 21.321], [1.368, 4.216, 25.488], [8.615, 9.484, 19.079], [9.385, 5.966, 23.723], [1.24, 9.668, 17.834], [1.784, 3.648, 14.245], [7.838, 2.792, 19.414], [9.387, 4.114, 20.283], [9.543, 1.271, 15.182], [7.669, 3.442, 17.663], [1.388, 1.36, 15.054], [6.97, 6.439, 15.686], [2.747, 10.488, 18.463], [5.96, 2.523, 17.123], [3.592, 3.617, 15.702], [8.681, 6.524, 16.503], [7.18, 5.048, 14.774], [7.853, 0.412, 21.238], [5.323, 2.51, 19.939], [3.896, 0.775, 15.77], [3.012, 10.001, 13.676], [7.178, 9.762, 17.988], [1.971, 9.503, 16.077], [2.799, 2.495, 19.739], [6.841, 7.664, 14.296], [5.703, 2.408, 14.292], [5.791, 0.216, 18.761], [5.225, 6.293, 16.123], [2.843, 5.814, 14.449], [7.882, 0.377, 16.815], [0.438, 8.019, 17.762], [4.842, 2.34, 15.725], [8.374, 3.534, 21.657]]}, "structure_after_r2SCAN": {"cell_angstrom": [10.5, 10.5, 31.0], "elements": "O O Si O O Si O Si Si O O O Si O O O O O O O O O O Si O O O O O Si Si O Si Si O O O O Si O O O O Si Si O Si Si Si O O Si Si O Si O O O Si O O O Si O Si O O Si O O O Si O O Hf O O O Hf O Hf O O O O O O Hf O O Hf O O O O O Hf O Hf O Hf O Hf O Hf Hf O Hf Hf Hf O Hf O O Hf O O Hf O Hf O Hf O O O O O O O O Hf Hf O Hf O O O O Hf O Hf O O O Mo Gd O Mo Gd Mo O Mo O O O O O O O O O Mo O O O O O O O O O Mo O", "tags": "10111001000001111011110001100110010111100010001010000010110100100001101012122121121112211211112112221122221222212121212211221221111211122221121211111111111111111111111111111", "positions_angstrom": [[6.753, 7.413, 11.558], [4.267, 9.809, 9.069], [1.637, 1.46, 11.645], [10.26, 2.981, 13.743], [0.23, 2.158, 11.232], [1.011, 0.326, 7.022], [6.202, 9.382, 7.148], [7.524, 0.05, 12.304], [4.406, 6.244, 7.49], [1.91, 1.123, 5.92], [3.037, 5.492, 7.881], [6.726, 3.792, 5.461], [10.164, 8.204, 6.909], [1.164, 6.521, 10.187], [7.081, 1.374, 11.449], [1.065, 10.505, 12.277], [8.606, 3.576, 11.668], [7.624, 4.59, 7.879], [2.576, 9.074, 10.765], [8.46, 0.415, 13.539], [2.474, 2.43, 12.601], [2.568, 1.097, 10.365], [8.337, 10.475, 8.139], [10.288, 6.881, 9.45], [7.386, 8.302, 9.187], [1.971, 4.074, 9.682], [8.331, 9.522, 11.315], [5.408, 3.419, 7.742], [9.9, 5.67, 8.444], [2.181, 9.308, 12.324], [6.057, 8.07, 12.863], [10.489, 1.35, 7.727], [3.357, 1.663, 6.447], [1.734, 5.171, 10.857], [8.288, 2.269, 6.807], [0.651, 4.615, 11.987], [3.02, 5.633, 11.743], [0.302, 0.091, 17.108], [7.924, 8.095, 10.68], [9.252, 4.658, 5.957], [2.946, 2.609, 7.728], [0.332, 9.541, 6.296], [4.559, 7.487, 12.979], [2.288, 4.052, 8.056], [7.985, 3.82, 6.489], [8.599, 2.178, 9.443], [7.68, 2.668, 10.683], [4.647, 9.438, 7.528], [2.795, 10.198, 9.599], [0.233, 6.815, 6.274], [1.908, 10.267, 8.246], [6.268, 4.406, 8.732], [8.918, 1.454, 8.045], [4.84, 5.424, 6.124], [2.728, 0.112, 14.847], [10.433, 8.205, 8.523], [1.943, 7.809, 12.9], [6.513, 3.681, 10.146], [7.622, 9.087, 7.802], [9.191, 7.098, 10.608], [4.16, 0.255, 6.675], [5.475, 5.844, 8.699], [10.11, 3.329, 12.164], [4.175, 7.852, 7.281], [10.364, 5.351, 6.912], [8.543, 8.26, 6.749], [1.026, 4.237, 7.055], [3.148, 6.687, 12.997], [6.935, 8.244, 16.682], [4.233, 2.712, 5.531], [6.181, 9.691, 12.761], [5.255, 3.833, 6.146], [4.17, 9.193, 20.234], [6.754, 0.504, 25.057], [6.966, 2.042, 20.942], [6.757, 4.004, 25.067], [1.503, 0.502, 25.057], [10.622, 2.472, 19.581], [2.799, 9.244, 24.688], [1.412, 5.112, 16.308], [6.855, 5.94, 20.997], [9.524, 2.252, 23.298], [5.557, 0.546, 21.448], [0.451, 5.444, 19.328], [3.476, 7.347, 17.564], [9.196, 7.504, 25.109], [6.802, 5.75, 23.105], [3.456, 5.712, 16.432], [5.822, 4.026, 21.446], [6.799, 9.254, 23.1], [1.48, 5.818, 21.002], [0.292, 0.336, 21.49], [0.45, 7.665, 21.482], [6.382, 8.056, 19.22], [6.803, 2.26, 23.103], [2.748, 4.193, 21.007], [4.289, 3.914, 19.745], [1.551, 5.748, 23.105], [2.801, 2.248, 24.691], [6.755, 7.505, 25.058], [10.479, 5.885, 17.332], [0.287, 4.094, 21.473], [8.05, 9.25, 24.684], [4.271, 9.246, 23.298], [10.637, 0.502, 23.584], [8.052, 2.25, 24.688], [8.578, 2.8, 15.848], [8.051, 5.751, 24.69], [2.8, 5.746, 24.693], [10.636, 7.501, 23.584], [3.944, 7.498, 25.115], [4.205, 0.664, 19.568], [3.949, 3.996, 25.117], [9.508, 4.087, 17.877], [5.385, 7.498, 23.587], [8.404, 5.443, 19.807], [4.274, 5.748, 23.304], [9.585, 9.303, 20.65], [1.503, 7.498, 25.06], [0.14, 4.001, 23.588], [1.013, 9.278, 19.519], [2.202, 9.124, 21.095], [9.196, 0.498, 25.108], [9.522, 9.252, 23.292], [8.15, 7.965, 21.158], [3.944, 0.493, 25.111], [1.554, 2.258, 23.104], [5.386, 5.668, 19.656], [3.767, 4.588, 17.981], [2.872, 7.132, 20.54], [4.489, 7.411, 19.243], [5.39, 4.0, 23.591], [2.818, 0.556, 21.136], [1.618, 2.214, 20.907], [7.068, 4.819, 17.18], [4.276, 2.25, 23.304], [1.549, 9.249, 23.101], [9.199, 3.999, 25.111], [5.385, 0.498, 23.585], [5.571, 7.447, 21.552], [6.5, 9.206, 20.909], [1.506, 4.001, 25.066], [8.862, 9.142, 18.757], [9.524, 5.751, 23.301], [1.489, 9.418, 17.512], [1.859, 3.664, 14.214], [7.989, 2.611, 19.093], [9.516, 3.917, 19.932], [9.771, 1.076, 15.014], [7.823, 3.278, 17.335], [1.634, 1.295, 14.952], [7.144, 6.284, 15.445], [2.973, 10.303, 18.132], [6.11, 2.336, 16.93], [3.863, 3.549, 15.432], [8.87, 6.355, 16.222], [7.372, 4.977, 14.414], [8.031, 0.193, 20.855], [5.47, 2.301, 19.597], [4.155, 0.646, 15.51], [3.201, 10.01, 13.413], [7.39, 9.522, 17.754], [2.211, 9.349, 15.756], [2.96, 2.28, 19.406], [6.956, 7.602, 14.153], [6.02, 2.324, 14.099], [6.077, -0.048, 18.699], [5.379, 6.103, 15.869], [2.958, 5.809, 14.332], [8.066, 0.227, 16.659], [0.694, 7.762, 17.402], [5.06, 2.23, 15.472], [8.46, 3.412, 21.32]]}, "run_times": ["melt and quench of 2 cells with the learned potential PET-MAD, 64 runs (173 atoms): 2,677 to 6,083 s each on 4 vCPUs (AMD EPYC, Intel Xeon).", "r²SCAN relaxation in VASP, 128 runs (173 atoms): 1,698 to 10,120 s each on 16 vCPUs (AMD EPYC, Intel Xeon).", "HSE06 single point in VASP, 4 runs (173 atoms): 1,449 to 2,208 s each on 16 vCPUs (AMD EPYC, Intel Xeon)."]}